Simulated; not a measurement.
{"formula": "CuMnS2", "space_group": "I-42d", "property": "electric field gradients and quadrupole couplings", "method": {"name": "r²SCAN", "program": "dft", "known_error": "In our tests on 74 crystals, none a known magnet or with a U, 83 quadrupole couplings lay typically 10% from the measured ones, but small ones can be far off, and in four salts with nearly degenerate d orbitals Fe's Mössbauer splittings were mostly 1.6 to 3 times too large."}, "notes": ["The gradients are those of the magnetic state, whose order, uneven filling of the orbitals or slight distortion can give a site a gradient or an asymmetry that the structure's symmetry forbids.", "The remaining notes are on the crystal's structure and ground state.", "Without a U, r²SCAN can turn an insulating sulfide or selenide with moments into a metal, as r²SCAN did GaV₄S₈ in our tests, though most such metals had no gap in HSE06 either.", "r²SCAN can give a metal moments that are too large, or that the real one lacks, and can choose the wrong order."], "caution": "Some of these results are doubtful; see the notes after them.", "values": {"sites": null}, "structure": {"cell": {"a": 5.317, "c": 10.72}, "sites": [["Cu", "4a", 0, 0, 0], ["Mn", "4b", 0, 0, 0.5], ["S", "8d", 0.2386, 0.25, 0.125]], "relaxed_in": "r²SCAN", "starting_structure": "a calculated one from the Open Quantum Materials Database"}, "ground_state": {"method": "r²SCAN", "program": "dft", "energy_above_hull_meV_per_atom": 14, "magnetic_order": "ferromagnetic"}, "notes_on_the_results": {"notes": ["The gradients are for atoms at rest. Vzz is the tensor's principal value of largest size, in 10²¹ V/m², and η its asymmetry. C_Q is the size of eQVzz/h, for ⁶³Cu, which has spin 3/2 and Q = −220 mb (Stone, IAEA, INDC(NDS)-0833, 2021). None is given as a value, since a gradient at Cu didn't settle.", "The gradient at Cu didn't settle, since its Vzz of about +0.16 changes by 0.04 on a coarser mesh of k-points.", "Vzz at other sites: Mn −0.01, S −0.98 (with η = 0.87, so of unsure sign).", "At another element's site that isn't called unsure, a coarser mesh of k-points may change the gradient by up to a quarter, or by 0.04 × 10²¹ V/m² where it is small.", "The remaining notes are on the crystal's structure and ground state.", "The Mn ions lie on a symmetry axis and, by a rough count from the net moment, may have their d level partly filled, and no run started from a Jahn–Teller distortion that alternates from ion to ion. So r²SCAN could have missed a gap that needs such a distortion, or an order of the orbitals or charges."]}, "run_times": {"this_property": ["r²SCAN single point with electric field gradients, 2 runs (8 atoms, spin-polarised): 33 s (1,152 k-points) and 84 s (3,200 k-points) on 16 vCPUs (AMD EPYC)."]}}